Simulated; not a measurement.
{"formula": "CuAg4Ga4", "space_group": "I4/mmm", "property": "relaxed structure and formation energy", "method": {"name": "r²SCAN", "program": "dft", "known_error": "On alloys and other crystals with few anions or none in our tests, it missed measured formation enthalpies by 0.05 eV per atom and volumes by 1.5% on average. Its competing phases and elements may have used any of our builds. Put on one zero, their energies agreed within 0.13 meV per atom in nine of ten, but about one magnetic run in fifty ended in another state."}, "notes": ["A learned potential took the relaxation's first steps, and DFT finished it. No distortion of lower symmetry was looked for, except any that an order of spins or orbitals brings, so the crystal may be unstable against one.", "The hull is built from a list of measured and predicted phases of these elements, in the same method. Most of those were relaxed by a learned potential and then loosely by DFT, which in a few left the potential's cell as it was.", "In our tests the cohesive energies of 22 transition metals missed by 0.4 eV per atom on average, and a compound carries its elements' errors in proportion.", "The states at the Fermi level are averaged over about 0.1 eV.", "The formation energy is relative to fcc Cu, fcc Ag and α-Ga.", "Our list of phases has no other structure of this formula, so none was compared."], "values": {"formation_energy_eV_per_atom": 0.066, "energy_above_hull_meV_per_atom": 107, "cohesive_energy_eV_per_atom": 2.9, "band_gap_eV": 0.0, "states_at_fermi_level_per_eV_per_atom": 0.28, "unenhanced_sommerfeld_coefficient_mJ_per_K2_per_mol_of_atoms": 0.67, "density_g_per_cm3": 8.78, "volume_Å3_per_atom": 16.26, "magnetic_order": "none", "dimensions_of_bonding": 3, "is_polar": false, "nearest_neighbours_Å": {"Cu–Ag": 2.81, "Ag–Ga": 2.82}, "neighbours": {"Cu": "8 Ag at 2.81 Å and 4 Ga at 2.85 Å [cuboctahedron]", "Ag": "2 Cu at 2.81 Å, 4 Ag (2 at 2.82 and 2 at 2.88 Å) and 6 Ga (4 at 2.82 and 2 at 2.89 Å) [cuboctahedron]", "Ga": "6 Ag (4 at 2.82 and 2 at 2.89 Å), 1 Cu at 2.85 Å and 5 Ga (4 at 2.85 and 1 at 2.91 Å) [cuboctahedron]"}, "shortest_distances_of_other_pairs_Å": {"Cu–Cu": 3.96}, "lowest_mixture_of_other_formulas": [{"formula": "Ag3Ga", "space_group": "R3", "share_of_atoms": 0.593, "formation_energy_eV_per_atom": -0.014, "structure_is_by_analogy": true}, {"formula": "CuGa2", "space_group": "Fm-3m", "share_of_atoms": 0.333, "formation_energy_eV_per_atom": -0.099, "structure_is_by_analogy": true}, {"formula": "Ga", "share_of_atoms": 0.074}], "energy_above_that_mixture_meV_per_atom": 107}, "structure": {"cell": {"a": 8.601, "c": 3.955}, "sites": [["Cu", "2a", 0, 0, 0], ["Ag", "8h", 0.3363, 0.3363, 0], ["Ga", "8i", 0.3308, 0, 0]], "relaxed_in": "r²SCAN", "before_relaxation": {"source": "a calculated one from the Alexandria database", "space_group": "I4/mmm", "cell": {"a": 8.87, "c": 3.9}, "sites": [["Cu", "2a", 0, 0, 0], ["Ag", "8h", 0.3374, 0.3374, 0], ["Ga", "8i", 0.3305, 0, 0]]}}, "notes_on_the_results": {"notes": ["The CuGa₂ in the mixture lies 21 meV per atom below a measured form, which is in space group P4/mmm (COD 1524302).", "No lower state came from starting with parallel spins."]}, "run_times": {"relaxation_and_ground_state": ["The learned potential PET-MAD, first guess at the structure, which DFT may not use (9 atoms): 15 s on 4 vCPUs (AMD EPYC).", "r²SCAN single point, 5 runs (9 atoms): from 7 s (81 k-points, spin-polarised) to 18 s (648 k-points) on 4 vCPUs, summing to 59 s.", "r²SCAN relaxation (9 atoms, 320 k-points, 5 steps): 7 s on 16 vCPUs (Intel Xeon).", "r²SCAN single point with band energies (9 atoms, 320 k-points, bands at 150 k-points): 5 s on 16 vCPUs (AMD EPYC).", "Together these used 8.1 vCPU-minutes."]}}